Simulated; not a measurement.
{"formula": "MgIn6Bi", "space_group": "C2/m", "property": "electric field gradients and quadrupole couplings", "method": {"name": "r²SCAN", "program": "dft", "known_error": "In our tests on 74 crystals, 83 quadrupole couplings of various elements lay typically 10% from the measured ones, and within 25% four times in five, though small ones can be far off."}, "notes": ["The gradients are for atoms at rest. Vzz is the tensor's principal value of largest size. A coupling is the size of eQVzz/h, for the isotope's tabulated quadrupole moment Q (Stone, IAEA, INDC(NDS)-0833, 2021, and for Bi arXiv:2503.19488). A site's number counts its element's sites in the structure's order. The gradients are calculated with harder PAW data than usual, which can change the gradients at elements other than Bi by about a tenth.", "Spin–orbit coupling is left out, which can move the gradients at and beside In and Bi. In our tests it moved some heavy elements' by next to nothing, and Bi's in Bi₂Se₃ by over half."], "caution": "Some of these results are doubtful; see the notes after them.", "values": {"sites": {"Mg": {"Vzz_1e21_V_per_m2": 0.69, "asymmetry": 0.54, "isotope": "25Mg", "quadrupole_coupling_size_MHz": 3.34, "highest_NQR_line_MHz": 0.953}, "In1": {"Vzz_1e21_V_per_m2": -9.66, "asymmetry": 0.43, "isotope": "115In", "quadrupole_coupling_size_MHz": 180, "highest_NQR_line_MHz": 29.6}, "In2": {"Vzz_1e21_V_per_m2": 8.31, "asymmetry": 0.59, "isotope": "115In", "quadrupole_coupling_size_MHz": 155, "highest_NQR_line_MHz": 25.1}, "In3": {"Vzz_1e21_V_per_m2": 13.0, "asymmetry": 0.45, "isotope": "115In", "quadrupole_coupling_size_MHz": 242, "highest_NQR_line_MHz": 39.6}, "Bi": {"Vzz_1e21_V_per_m2": 7.09, "asymmetry": 0.65, "Vzz_axis": "along b", "isotope": "209Bi", "quadrupole_coupling_size_MHz": 72.3, "highest_NQR_line_MHz": 11.6}}}, "structure": {"cell": {"a": 13.552, "b": 4.976, "c": 8.501, "beta": 126.78}, "sites": [["Mg", "2a", 0, 0, 0], ["In", "4i", 0.1157, 0, 0.4276], ["In", "4i", 0.2528, 0, 0.0975], ["In", "4i", 0.3557, 0, 0.8189], ["Bi", "2d", 0, 0.5, 0.5]], "relaxed_in": "r²SCAN", "starting_structure": "a calculated one from the Alexandria database"}, "ground_state": {"method": "r²SCAN", "program": "dft", "energy_above_hull_meV_per_atom": 82, "magnetic_order": "none"}, "notes_on_the_results": {"notes": ["By Löwdin's projections, Bi's p orbital along the axis of Vzz holds 1.08 electrons, and the two across it 1.10 each on average. These counts move charge from anions to cations, so they compare only between sites with like neighbours, and to about 0.03 electron. In our tests an imbalance of under 0.2 electron followed the gradient poorly.", "At Mg, In1, In2 and In3, a coarser mesh of k-points may change the gradient by up to a quarter, or by 0.04 × 10²¹ V/m² where it is small.", "The remaining notes are on the crystal's structure and ground state.", "The crystal's relaxation began in space group P-1 with 8 atoms in the primitive cell, and ended within 0.03 Å of the higher symmetry of space group C2/m."]}, "run_times": {"this_property": ["r²SCAN single point with electric field gradients, 2 runs (8 atoms, 800 eV cutoff): 2.5 min (880 k-points) and 5.6 min (1,820 k-points) on 16 vCPUs (Intel Xeon).", "r²SCAN single point (8 atoms, 432 k-points): 27 s on 16 vCPUs (Intel Xeon).", "Together these used 2.3 vCPU-hours."]}}